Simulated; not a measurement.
{"subject": "a clean grain boundary", "material": "Al (fcc)", "boundary": "Σ29 (730)[001] symmetric tilt boundary", "method": "Plane-wave PAW DFT in our DFT code, at 0 K, without vibrations or spin–orbit coupling. The cell is a periodic bicrystal of 102 atoms, with two equivalent boundaries about 14 Å apart. r²SCAN relaxed its atoms (to 0.01 eV/Å, from a shaken start in place of the program's test for saddles) and its third vector, with the other two held at r²SCAN's bulk lattice. The boundary's energy is the bicrystal's excess over the perfect crystal, on the same k-points in the plane. The work of separation is the energy to part one boundary into two faces in the same repeat, so it has no plastic work and no larger reconstruction. The faces are as the cut leaves them, and may keep part of the boundary. r²SCAN relaxed the faces on a coarser mesh, and their energy is on the bicrystal's. The values in PBEsol and RPBE are single points on r²SCAN's structures, scaled evenly to each method's own bulk volume. The bicrystal's mesh has 80 k-points, a Gaussian smearing of 0.15 eV is extrapolated to none, and the smooth cutoff's middle is 450 eV in r²SCAN, 450 eV in PBEsol and 450 eV in RPBE. The search for lower electronic states was on for these energies.", "search": "Potentials only proposed the structures. 1,532 trials, many with annealing, varied the grains' slide and the boundary's number of atoms, in repeats of up to 2 coincidence cells. Most ran on the learned potential NEP89, and the learned potential PET-MAD ranked the best. The first two searches, which were independent, ended on the same energy. r²SCAN relaxed 5 candidates, and this is the lowest that ended soundly, or the simplest within 0.003 J/m² plus 0.7% of it. The cut is the weakest that the potential found among 76 flat and wavy ones.", "lab_check": "This sort missed its lab check, of clean boundaries in metals. The median of three of our higher-energy boundaries stood for a polycrystal. The energies were measured hot, and ours are at 0 K. Works of separation are unchecked.", "our_tests": "These are of samples from all our crystals. Of 62 boundaries searched again, about three times as long and from other seeds, 4 fell by 3 to 5% in energy and no other by over 1%. In 30, grains 1.7 times as thick changed the energy by 1.3% on average (at most 6.5%), and the excess volume by 0.03 Å (10% of its mean). Relaxing 13 again, with no symmetry and the program's own tolerances and test for saddles, left 12 within 0.5%, while one grain of the other transformed. On six, VASP's r²SCAN was within 3% of our DFT code's in the work of separation, and in the energy within 4%, or 0.003 J/m² for a twin of 0.02.", "geometry": {"relation": "The upper grain is the lower one turned by 180° about the boundary's normal.", "disorientation_deg": 43.6, "lower_grain's_directions": {"x": "[001]", "y": "[3-70]"}, "r²SCAN_lattice_constants_A": [3.995, 3.995, 3.995], "in_series": ["symmetric tilt about [001], at 46.4° (the tilt angle, which is 0° on (100))"]}, "boundary_energy_J_m2": {"r²SCAN": 0.713, "PBEsol": 0.613, "RPBE": 0.537}, "work_of_separation_J_m2": {"r²SCAN": 1.63, "PBEsol": 1.79, "RPBE": 1.35}, "agreement": "The methods agree on the sign of the boundary's energy, and span 25% of r²SCAN's value. The methods agree on the sign of the work of separation, and span 27% of r²SCAN's value.", "r²SCAN_form": {"about": "A bond joins atoms within 3.41 Å. An atom is disturbed if its nearest shells, of twelve or more atoms, lie, as a root mean square, over a tenth of the shortest bond from their places in either grain. A hole's radius is the distance from its middle to the nearest nucleus. Counts are for one boundary.", "excess_volume_A3_per_A2": 0.48, "repeat_in_coincidence_cells": 1, "repeat's_area_A2": 60.8, "the_boundary's_plane_is": "a mirror", "disturbed_atoms_per_nm2": 26.3, "net_bonds_missing_per_nm2": 14.8, "bonds_cut_in_separation_per_nm2": 41.1, "shortest_distances_A": {"bicrystal": {"Al–Al": 2.5}, "bulk": {"Al–Al": 2.82}}, "roomiest_hole's_radius_A": {"bicrystal": 2.37, "bulk": 2.0}}, "r²SCAN_sites": {"about": "The 12 most disturbed of the boundary's unlike sites, and then the bulk's.", "columns": ["element", "height_over_the_boundary_A", "in_each_repeat", "bonds", "shortest_bond_A", "mean_bond_A", "voronoi_volume_A3"], "rows": [["Al", 0.0, 1, 10, 2.71, 2.77, 16.2], ["Al", 0.0, 1, 12, 2.94, 2.99, 19.7], ["Al", 0.0, 1, 12, 2.92, 2.95, 18.8], ["Al", 0.0, 1, 14, 2.87, 3.1, 20.2], ["Al", 1.25, 2, 10, 2.5, 2.76, 16.2], ["Al", 1.27, 2, 10, 2.55, 2.8, 17.0], ["Al", 1.31, 2, 10, 2.63, 2.83, 17.7], ["Al", 1.77, 2, 11, 2.73, 2.84, 17.1], ["Al", 2.02, 2, 11, 2.75, 2.86, 17.7], ["Al", 1.96, 2, 11, 2.7, 2.84, 17.3], ["Al", 2.4, 2, 12, 2.71, 2.88, 16.7], ["Al", 3.11, 2, 12, 2.77, 2.87, 16.5], ["Al", "bulk", null, 12, 2.82, 2.82, 15.9]]}, "r²SCAN_other_forms": [{"repeat_in_coincidence_cells": 2, "boundary_energy_J_m2": 0.717, "excess_volume_A3_per_A2": 0.47}, {"repeat_in_coincidence_cells": 1, "boundary_energy_J_m2": 0.72, "excess_volume_A3_per_A2": 0.51}], "r²SCAN_structure": {"about": "The relaxed bicrystal, in Cartesian Å. One boundary lies at z = 13.86, and the other at about 0.", "cell": [[3.995, 0.0, 0.0], [0.0, 15.211, 0.0], [0.0, 0.0, 27.714]], "atoms": ["Al 2.00 14.63 0.00", "Al 2.00 5.78 0.00", "Al 0.00 10.25 0.00", "Al 0.00 1.48 0.00", "Al 0.00 3.99 1.25", "Al 2.00 8.40 1.27", "Al 0.00 12.88 1.31", "Al 2.00 2.09 1.77", "Al 0.00 6.60 1.96", "Al 2.00 11.05 2.02", "Al 0.00 0.22 2.40", "Al 2.00 4.76 2.86", "Al 0.00 9.23 2.94", "Al 2.00 13.65 3.11", "Al 0.00 2.85 3.67", "Al 2.00 7.36 3.84", "Al 0.00 11.82 3.95", "Al 2.00 1.01 4.31", "Al 0.00 5.52 4.64", "Al 2.00 10.00 4.77", "Al 0.00 14.42 5.04", "Al 2.00 3.66 5.45", "Al 0.00 8.15 5.61", "Al 2.00 12.61 5.80", "Al 0.00 1.81 6.21", "Al 2.00 6.29 6.45", "Al 0.00 10.77 6.59", "Al 2.00 0.00 6.93", "Al 0.00 4.44 7.27", "Al 2.00 8.92 7.41", "Al 0.00 13.40 7.65", "Al 2.00 2.60 8.06", "Al 0.00 7.06 8.25", "Al 2.00 11.55 8.41", "Al 0.00 0.79 8.81", "Al 2.00 5.21 9.09", "Al 0.00 9.69 9.22", "Al 2.00 14.20 9.55", "Al 0.00 3.39 9.91", "Al 2.00 7.85 10.02", "Al 0.00 12.36 10.19", "Al 2.00 1.56 10.75", "Al 0.00 5.98 10.92", "Al 2.00 10.45 11.00", "Al 0.00 14.99 11.46", "Al 2.00 4.16 11.83", "Al 0.00 8.61 11.90", "Al 2.00 13.12 12.09", "Al 0.00 2.34 12.54", "Al 2.00 6.81 12.58", "Al 0.00 11.22 12.61", "Al 0.00 13.73 13.86", "Al 2.00 0.58 13.86", "Al 2.00 9.43 13.86", "Al 0.00 4.96 13.86", "Al 0.00 11.22 15.11", "Al 2.00 6.81 15.13", "Al 0.00 2.34 15.17", "Al 2.00 13.12 15.62", "Al 0.00 8.61 15.82", "Al 2.00 4.16 15.88", "Al 0.00 14.99 16.25", "Al 2.00 10.45 16.72", "Al 0.00 5.98 16.80", "Al 2.00 1.56 16.96", "Al 0.00 12.36 17.53", "Al 2.00 7.85 17.69", "Al 0.00 3.39 17.81", "Al 2.00 14.20 18.17", "Al 0.00 9.69 18.50", "Al 2.00 5.21 18.62", "Al 0.00 0.79 18.90", "Al 2.00 11.55 19.30", "Al 0.00 7.06 19.47", "Al 2.00 2.60 19.65", "Al 0.00 13.40 20.07", "Al 2.00 8.92 20.30", "Al 0.00 4.44 20.44", "Al 2.00 0.00 20.79", "Al 0.00 10.77 21.13", "Al 2.00 6.29 21.27", "Al 0.00 1.81 21.51", "Al 2.00 12.61 21.92", "Al 0.00 8.15 22.11", "Al 2.00 3.66 22.27", "Al 0.00 14.42 22.67", "Al 2.00 10.00 22.95", "Al 0.00 5.52 23.07", "Al 2.00 1.01 23.41", "Al 0.00 11.82 23.76", "Al 2.00 7.36 23.88", "Al 0.00 2.85 24.04", "Al 2.00 13.65 24.61", "Al 0.00 9.23 24.77", "Al 2.00 4.76 24.85", "Al 0.00 0.22 25.32", "Al 2.00 11.05 25.69", "Al 0.00 6.60 25.75", "Al 2.00 2.09 25.95", "Al 0.00 12.88 26.40", "Al 2.00 8.40 26.44", "Al 0.00 3.99 26.46"]}, "run_times": ["search for the boundary's low forms, on the learned potential NEP89 (in LAMMPS) and the learned potential PET-MAD, 2 runs: 389 to 1,136 s each on 16 vCPUs (AMD EPYC).", "r²SCAN relaxation of the bulk, in our DFT code (1 atoms): 8 s on 16 vCPUs (AMD EPYC).", "r²SCAN relaxation of one form of the boundary, with single points of it and of the perfect crystal, in our DFT code, 4 runs (102 to 104 atoms): 112 to 225 s each on 16 vCPUs (AMD EPYC, Intel Xeon).", "r²SCAN relaxation of one form of the boundary, with single points of it and of the perfect crystal, in our DFT code (206 atoms): 145 s on 32 vCPUs (AMD EPYC).", "r²SCAN single points of the bicrystal and the perfect crystal, in our DFT code, 3 runs (102 to 206 atoms): 82 to 149 s each on 32 vCPUs (AMD EPYC).", "search for the weakest cut, on the learned potential PET-MAD (102 atoms): 92 s on 16 vCPUs (AMD EPYC).", "r²SCAN relaxation and single point of the cleaved cell, in our DFT code (102 atoms): 139 s on 32 vCPUs (AMD EPYC).", "PBEsol relaxation of the bulk, in our DFT code (1 atoms): 8 s on 16 vCPUs (AMD EPYC).", "PBEsol single points of the bicrystal and the perfect crystal, in our DFT code (102 atoms): 93 s on 16 vCPUs (AMD EPYC).", "PBEsol single point of the cleaved cell, in our DFT code (102 atoms): 91 s on 32 vCPUs (AMD EPYC).", "RPBE relaxation of the bulk, in our DFT code (1 atoms): 9 s on 16 vCPUs (AMD EPYC).", "RPBE single points of the bicrystal and the perfect crystal, in our DFT code (102 atoms): 111 s on 16 vCPUs (AMD EPYC).", "RPBE single point of the cleaved cell, in our DFT code (102 atoms): 173 s on 32 vCPUs (Intel Xeon)."]}